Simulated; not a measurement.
{"formula": "Y3TeI7", "space_group": "P3m1", "property": "spin–orbit splittings at the band edges", "method": {"name": "r²SCAN with spin–orbit coupling", "program": "dft", "known_error": "In our tests on 11 semiconductors with no atom heavier than tellurium, r²SCAN's split-off energies were typically 5% under the measured ones (in Carrier and Wei, arXiv:cond-mat/0403409), while its gaps are usually too narrow, and its spin splittings have had only one test against measurement (Sakano et al., arXiv:1205.3005)."}, "notes": ["The bands, and so the gap, were made self-consistent with spin–orbit coupling, with no atom moved.", "Coordinates of k are in the reciprocal axes of the conventional cell.", "The remaining notes are on the crystal's structure and ground state.", "The gap of a halide in r²SCAN+rVV10 is typically 25 to 35% too narrow, by our tests.", "With spin–orbit coupling a gap in r²SCAN+rVV10 is usually too narrow, so it needn't be nearer the real one than the gap without."], "structure": {"cell": {"a": 8.638, "c": 6.915}, "sites": [["Y", "3d", 0.1609, 0.8391, 0], ["Te", "1a", 0, 0, 0.2528], ["I", "1b", "1/3", "2/3", 0.7359], ["I", "3d", 0.4988, 0.5012, 0.2417], ["I", "3d", 0.8335, 0.1665, 0.7407]], "relaxed_in": "r²SCAN+rVV10", "starting_structure": "a calculated one from the Alexandria database"}, "values": {"r²SCAN_gap_without_the_coupling_eV": 2.51, "r²SCAN_gap_with_the_coupling_eV": 2.23, "valence_top_at": "near k = (0.04, 0.02, 0)", "conduction_bottom_at": "Γ", "valence_spin_splitting_meV": 24, "valence_spin_splitting_coefficient_α_eV_Å": 0.31, "conduction_spin_splitting_meV": 0, "conduction_spin_splitting_coefficient_α_eV_Å": "under 0.05"}, "ground_state": {"method": "r²SCAN+rVV10", "program": "dft", "energy_above_hull_meV_per_atom": 18, "magnetic_order": "none"}, "notes_on_the_results": {"notes": ["Without the coupling, the conduction edge at Γ has three levels within 176 meV. With it, the second pair of levels there lies 9.6 meV higher than the first, and the third 181 meV higher. The closest fit to one threefold level has a split-off energy of 14 meV. That doesn't count as a value, since unrelated levels can fit so small an energy by chance.", "Without the coupling, the valence edge isn't a threefold level that lies clear of the other bands, so it gets no split-off energy.", "Spins at the valence edge: the band's two branches lie 24 meV apart. The edge lies 0.046 Å⁻¹ from Γ, where time reversal makes them meet, and 7.2 meV higher than the band there. Near Γ they part by 2αk, with a linear coefficient α of 0.31 eV Å across [0 0 1] and next to nothing along it. The spins circle round the point at right angles to k, in Rashba's pattern. Their component along any one axis makes up at most 50% of their squared length, with each direction of k weighted by its splitting squared. Rashba's pattern makes up 100% of the spins' squared length, with the same weights.", "Spins at the conduction edge: the band's two branches lie within 1 meV of each other. Near Γ they have no splitting that is linear in k, or one with a coefficient under 0.05 eV Å."]}, "run_times": {"this_property": ["r²SCAN single point, 2 runs (11 atoms): 14 s (36 k-points) and 26 s (150 k-points) on 4 vCPUs (Intel Xeon).", "r²SCAN single point with band energies (11 atoms, 36 k-points, bands at 50 k-points): 16 s on 16 vCPUs (Intel Xeon).", "r²SCAN single point with band energies, 2 runs (11 atoms, 36 k-points): 12 s (bands at 4 k-points) and 30 s (bands at 21 k-points) on 4 vCPUs (Intel Xeon).", "r²SCAN+SOC single point with band energies (11 atoms, 36 k-points, with a search for the band edges over many further k-points): 72 s on 16 vCPUs (Intel Xeon).", "Together these used 29 vCPU-minutes."]}}